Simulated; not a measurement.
{"material": "amorphous Hf₁O₁.₇₁N₀.₁₉ on GaSb", "family": "amorphous insulators on silicon, germanium and other cubic channels", "design": {"channel": "GaSb", "host": "Hf", "guest": "Hf", "share": 0.3, "nitrogen": 0.1}, "what": "one periodic stack of amorphous Hf₁O₁.₇₁N₀.₁₉ and GaSb(001), with two interfaces", "formula": "Ga48Hf53N12O100Sb40", "method": "A stack is periodic, with two abrupt interfaces on GaSb(001), and has no native oxide, interlayer, hydrogen or fixed charge. Both of the channel's faces end in Ga. The insulator has just enough extra anions to take the electrons of the faces' cut bonds. The insulator was melted and quenched between the faces by the learned potential PET-MAD, with every mass set to 25 u, under restraints that keep the channel whole, its back bonds free of anions, the anions apart and the film unpolarised. Then r²SCAN relaxed it for up to about eight steps at one k-point, with the channel's inner planes held, and lined up the two sides by the potentials at their atoms. The insulator's edges are medians over 6 cells of the glass alone, which PET-MAD quenched and r²SCAN relaxed. They are from PBE0 with 1/ε∞ of exact exchange, in one snapshot of PET-MAD's zero-point and 300 K vibrations. The channel's edges are HSE06's at r²SCAN's lattice, with the valence edge raised as spin–orbit coupling raises r²SCAN's. The code is our DFT code, but for the channel's lattice and spin–orbit shift and the glass's ε∞, which are VASP's.", "check_against_measurements": {"summary": "This method failed its check, against internal photoemission from one group on 12 channels and photoemission from seven groups on silicon. Between channels, a change in the insulator's conduction edge over the channel's valence edge was 0.68 eV off (root mean square), where 0.5 was allowed and predicting no change gives 0.70. A change of insulator was 0.69 eV off for electrons, against 0.64, and 0.87 for holes, against 0.92. Without silica, both were about twice as far off as predicting no change. Against internal photoemission, the conduction edges of insulators other than silica lay 0.5 eV too low on silicon, on average, and 0.5 eV too high on germanium. Barriers for holes were 0.7 eV too high on average, and Al₂O₃'s and HfO₂'s on silicon 0.9 to 2.3 eV too high. Nine of the alloy channels weren't compared, SiGe among them. The channel's gap, which the barrier for electrons subtracts, is unchecked, as are the density, the permittivity and the bonds.", "properties": {}}, "caveats": ["The potential feels no long-range field, and it sets where the ions near the interface end up, and so the interface's dipole. Melting eight pairs again in r²SCAN moved their mean barriers by up to 0.7 eV, and the standard errors leave that out.", "A stack has a gap if r²SCAN gives it over 0.3 eV at its one k-point. The others are averaged in, and the mean is unsound if they are the majority.", "By our own rule, a cell is partly crystallised if its cations' strongest Bragg peak is over half a perfect crystal's. Glassy ones have 0.15 to 0.4 of it, and some lie between.", "The hybrid's gaps of these glasses can miss those of real films by about 2 eV either way. Silica's is 9.9 eV against a measured 8.9 (Afanas'ev and Stesmans, 2000)."], "this_stack": {"electron_barrier_ev": 2.072, "hole_barrier_ev": 2.708, "r2scan_gap_at_one_k_point_ev": 1.069}, "mean_of_all_stacks": {"electron_barrier_ev": 2.028, "hole_barrier_ev": 2.752, "percent_with_a_gap": 90.0}, "partly_crystallised": false, "strongest_bragg_peak_of_the_cations": 0.211, "mean_atom_of_the_channel_faces": {"bonds_to_insulator_anions": 1.938, "bonds_to_insulator_cations": 0.188, "bonds_along_the_face": 0.0, "share_with_under_four_bonds": 0.062}, "largest_force_left_ev_angstrom": 0.128, "quench_ps": 13.8, "structure_from_learned_potential": {"lattice_angstrom": [[12.272, 0.0, 0.0], [0.0, 12.272, 0.0], [0.0, 0.0, 32.382]], "sites_fractional": [["Ga", 0.0128, 0.0199, 0.4688], ["Ga", 0.2191, 0.2077, 0.4838], ["Ga", 0.0368, 0.5222, 0.4844], ["Ga", 0.2261, 0.7407, 0.4762], ["Ga", 0.5304, 0.0124, 0.4723], ["Ga", 0.7135, 0.2357, 0.4731], ["Ga", 0.5037, 0.518, 0.4688], ["Ga", 0.7172, 0.6659, 0.4807], ["Sb", 0.1355, 0.3738, 0.4344], ["Sb", 0.3715, 0.1189, 0.4308], ["Sb", 0.1235, 0.8777, 0.425], ["Sb", 0.3717, 0.6399, 0.4253], ["Sb", 0.6117, 0.3719, 0.4233], ["Sb", 0.8653, 0.13, 0.428], ["Sb", 0.6384, 0.8575, 0.4323], ["Sb", 0.8802, 0.6082, 0.4303], ["Ga", 0.0018, 0.2568, 0.3827], ["Ga", 0.2535, 0.0012, 0.3789], ["Ga", 0.9937, 0.745, 0.3804], ["Ga", 0.2513, 0.499, 0.3814], ["Ga", 0.4905, 0.2427, 0.3788], ["Ga", 0.7479, 0.9926, 0.3812], ["Ga", 0.5038, 0.7593, 0.3798], ["Ga", 0.7487, 0.4939, 0.3797], ["Sb", 0.125, 0.125, 0.3316], ["Sb", 0.375, 0.375, 0.3316], ["Sb", 0.125, 0.625, 0.3316], ["Sb", 0.375, 0.875, 0.3316], ["Sb", 0.625, 0.125, 0.3316], ["Sb", 0.875, 0.375, 0.3316], ["Sb", 0.625, 0.625, 0.3316], ["Sb", 0.875, 0.875, 0.3316], ["Ga", 0.0, 0.0, 0.2842], ["Ga", 0.25, 0.25, 0.2842], ["Ga", 0.0, 0.5, 0.2842], ["Ga", 0.25, 0.75, 0.2842], ["Ga", 0.5, 0.0, 0.2842], ["Ga", 0.75, 0.25, 0.2842], ["Ga", 0.5, 0.5, 0.2842], ["Ga", 0.75, 0.75, 0.2842], ["Sb", 0.125, 0.375, 0.2369], ["Sb", 0.375, 0.125, 0.2369], ["Sb", 0.125, 0.875, 0.2369], ["Sb", 0.375, 0.625, 0.2369], ["Sb", 0.625, 0.375, 0.2369], ["Sb", 0.875, 0.125, 0.2369], ["Sb", 0.625, 0.875, 0.2369], ["Sb", 0.875, 0.625, 0.2369], ["Ga", 0.0, 0.25, 0.1895], ["Ga", 0.25, 0.0, 0.1895], ["Ga", 0.0, 0.75, 0.1895], ["Ga", 0.25, 0.5, 0.1895], ["Ga", 0.5, 0.25, 0.1895], ["Ga", 0.75, 0.0, 0.1895], ["Ga", 0.5, 0.75, 0.1895], ["Ga", 0.75, 0.5, 0.1895], ["Sb", 0.125, 0.125, 0.1421], ["Sb", 0.375, 0.375, 0.1421], ["Sb", 0.125, 0.625, 0.1421], ["Sb", 0.375, 0.875, 0.1421], ["Sb", 0.625, 0.125, 0.1421], ["Sb", 0.875, 0.375, 0.1421], ["Sb", 0.625, 0.625, 0.1421], ["Sb", 0.875, 0.875, 0.1421], ["Ga", 0.999, 0.0036, 0.0935], ["Ga", 0.2487, 0.2528, 0.0949], ["Ga", 0.9964, 0.5038, 0.0933], ["Ga", 0.2543, 0.749, 0.0945], ["Ga", 0.4951, 0.004, 0.096], ["Ga", 0.7557, 0.2472, 0.093], ["Ga", 0.4995, 0.504, 0.0906], ["Ga", 0.7517, 0.7445, 0.0956], ["Sb", 0.1333, 0.3868, 0.0486], ["Sb", 0.3669, 0.1254, 0.0467], ["Sb", 0.1225, 0.8695, 0.0476], ["Sb", 0.385, 0.6464, 0.0421], ["Sb", 0.6312, 0.3701, 0.0424], ["Sb", 0.8932, 0.1383, 0.0442], ["Sb", 0.6261, 0.8757, 0.0554], ["Sb", 0.8659, 0.6218, 0.043], ["Ga", 0.0068, 0.2915, 0.9941], ["Ga", 0.2555, 0.9785, 0.9987], ["Ga", 0.0151, 0.7284, 0.9996], ["Ga", 0.2326, 0.5364, 0.0026], ["Ga", 0.5406, 0.2002, 0.0048], ["Ga", 0.7586, 0.997, 0.0112], ["Ga", 0.4854, 0.8149, 0.9952], ["Ga", 0.7846, 0.4585, 0.993], ["O", 0.1411, 0.2867, 0.7829], ["O", 0.7345, 0.2547, 0.9135], ["O", 0.7183, 0.1312, 0.6572], ["Hf", 0.7131, 0.3186, 0.6483], ["O", 0.1327, 0.8826, 0.6553], ["Hf", 0.9515, 0.5814, 0.7288], ["Hf", 0.5134, 0.7541, 0.7264], ["Hf", 0.1354, 0.6088, 0.9205], ["O", 0.7203, 0.0956, 0.5757], ["O", 0.6193, 0.6018, 0.5881], ["Hf", 0.1822, 0.4633, 0.6221], ["O", 0.8209, 0.9216, 0.6816], ["O", 0.944, 0.7105, 0.6813], ["Hf", 0.3616, 0.9343, 0.5574], ["O", 0.2968, 0.7888, 0.5321], ["Hf", 0.8973, 0.0808, 0.7797], ["O", 0.1739, 0.8207, 0.789], ["O", 0.9543, 0.1713, 0.5642], ["Hf", 0.3382, 0.4502, 0.722], ["Hf", 0.3026, 0.9236, 0.9111], ["O", 0.0476, 0.3794, 0.6199], ["O", 0.2427, 0.0418, 0.7018], ["O", 0.1022, 0.2298, 0.9561], ["N", 0.2718, 0.5282, 0.9481], ["O", 0.118, 0.9137, 0.8637], ["Hf", 0.2054, 0.6775, 0.5634], ["O", 0.1047, 0.6133, 0.9841], ["Hf", 0.8057, 0.8533, 0.8274], ["Hf", 0.121, 0.1548, 0.9057], ["Hf", 0.3791, 0.5097, 0.9029], ["O", 0.8371, 0.6988, 0.8161], ["O", 0.476, 0.9417, 0.5172], ["Hf", 0.1994, 0.1745, 0.7456], ["N", 0.1003, 0.6631, 0.5086], ["O", 0.4635, 0.9865, 0.8896], ["Hf", 0.2151, 0.7651, 0.8476], ["N", 0.53, 0.182, 0.8508], ["O", 0.8724, 0.8809, 0.8839], ["Hf", 0.6212, 0.4453, 0.5533], ["O", 0.7564, 0.7361, 0.6289], ["O", 0.4969, 0.6171, 0.898], ["O", 0.5012, 0.1831, 0.9474], ["Hf", 0.4585, 0.5926, 0.798], ["O", 0.1541, 0.1132, 0.6165], ["O", 0.6647, 0.9259, 0.8055], ["O", 0.8566, 0.2831, 0.6186], ["O", 0.63, 0.3043, 0.5963], ["Hf", 0.2283, 0.4005, 0.8271], ["Hf", 0.09, 0.0518, 0.6682], ["N", 0.9316, 0.9265, 0.7969], ["O", 0.0584, 0.6295, 0.7716], ["O", 0.1011, 0.1165, 0.4994], ["O", 0.2445, 0.4889, 0.7721], ["O", 0.8911, 0.5112, 0.7815], ["Hf", 0.2147, 0.6645, 0.7617], ["Hf", 0.7304, 0.873, 0.9242], ["O", 0.6939, 0.0286, 0.9114], ["O", 0.8072, 0.7203, 0.5262], ["O", 0.1475, 0.2762, 0.8658], ["Hf", 0.0176, 0.9065, 0.9145], ["Hf", 0.3612, 0.3945, 0.5455], ["O", 0.5163, 0.3227, 0.5319], ["O", 0.9716, 0.0721, 0.9115], ["Hf", 0.9838, 0.306, 0.6708], ["O", 0.9832, 0.4303, 0.5249], ["N", 0.6266, 0.5542, 0.5025], ["O", 0.6299, 0.0772, 0.9936], ["O", 0.444, 0.1053, 0.5723], ["O", 0.3711, 0.683, 0.6189], ["Hf", 0.7774, 0.6409, 0.581], ["Hf", 0.3048, 0.1763, 0.5983], ["N", 0.573, 0.2237, 0.7682], ["Hf", 0.5012, 0.3261, 0.8117], ["O", 0.3099, 0.6631, 0.816], ["O", 0.3768, 0.4708, 0.4943], ["O", 0.606, 0.3121, 0.697], ["O", 0.5223, 0.048, 0.707], ["O", 0.2421, 0.518, 0.5649], ["O", 0.2027, 0.7134, 0.7056], ["O", 0.6083, 0.5901, 0.8295], ["Hf", 0.965, 0.5737, 0.8356], ["O", 0.0589, 0.4419, 0.8267], ["O", 0.5067, 0.4102, 0.9174], ["Hf", 0.5349, 0.0095, 0.9453], ["Hf", 0.5769, 0.2664, 0.9018], ["O", 0.8337, 0.9199, 0.9692], ["Hf", 0.7784, 0.7655, 0.6862], ["O", 0.0148, 0.7669, 0.9436], ["Hf", 0.85, 0.1052, 0.6126], ["O", 0.383, 0.6254, 0.7394], ["O", 0.6929, 0.4765, 0.6601], ["O", 0.3475, 0.8649, 0.8535], ["O", 0.9386, 0.6929, 0.585], ["Hf", 0.7399, 0.5762, 0.79], ["O", 0.0557, 0.0646, 0.7475], ["O", 0.1167, 0.2215, 0.6937], ["O", 0.7814, 0.103, 0.8335], ["N", 0.1524, 0.6589, 0.6241], ["O", 0.4598, 0.474, 0.6774], ["O", 0.0769, 0.6794, 0.8597], ["N", 0.3966, 0.1609, 0.6534], ["O", 0.3501, 0.9164, 0.6214], ["O", 0.9922, 0.5225, 0.9013], ["Hf", 0.4816, 0.2116, 0.707], ["Hf", 0.5877, 0.1757, 0.5568], ["N", 0.5928, 0.853, 0.9552], ["O", 0.3454, 0.2651, 0.8213], ["O", 0.9925, 0.4505, 0.6998], ["O", 0.7887, 0.4744, 0.5732], ["O", 0.6159, 0.3807, 0.8528], ["O", 0.4036, 0.463, 0.8372], ["N", 0.383, 0.9272, 0.9687], ["O", 0.2315, 0.4718, 0.6789], ["O", 0.2382, 0.032, 0.5544], ["Hf", 0.495, 0.5842, 0.6283], ["O", 0.8269, 0.3039, 0.6976], ["Hf", 0.8703, 0.4156, 0.9099], ["O", 0.9178, 0.2771, 0.877], ["O", 0.5957, 0.6207, 0.7551], ["O", 0.9695, 0.9856, 0.607], ["Hf", 0.6016, 0.4976, 0.7106], ["O", 0.4777, 0.0081, 0.8063], ["O", 0.2324, 0.7604, 0.911], ["O", 0.4905, 0.7682, 0.7913], ["O", 0.6428, 0.8489, 0.7132], ["O", 0.6981, 0.4329, 0.759], ["O", 0.4698, 0.4701, 0.584], ["N", 0.8987, 0.3763, 0.9698], ["O", 0.2806, 0.2504, 0.5341], ["O", 0.1604, 0.9818, 0.9436], ["Hf", 0.8243, 0.1333, 0.891], ["Hf", 0.0678, 0.0475, 0.5607], ["Hf", 0.6964, 0.0152, 0.6997], ["O", 0.6626, 0.8131, 0.8692], ["Hf", 0.0988, 0.9672, 0.8011], ["O", 0.3954, 0.8364, 0.6956], ["O", 0.3406, 0.2772, 0.7301], ["O", 0.7533, 0.3033, 0.5237], ["Hf", 0.3819, 0.0052, 0.6736], ["Hf", 0.5233, 0.8692, 0.8381], ["O", 0.8831, 0.2567, 0.7822], ["O", 0.8058, 0.5125, 0.8569], ["Hf", 0.7414, 0.2759, 0.7479], ["Hf", 0.888, 0.3387, 0.5571], ["O", 0.272, 0.0844, 0.8889], ["O", 0.285, 0.3378, 0.6058], ["Hf", 0.2714, 0.7734, 0.6571], ["O", 0.0966, 0.8176, 0.571], ["O", 0.9492, 0.1334, 0.6653], ["O", 0.0205, 0.1159, 0.8265], ["O", 0.2436, 0.0695, 0.7955], ["Hf", 0.0303, 0.7657, 0.6312], ["N", 0.7482, 0.0957, 0.7498], ["O", 0.6138, 0.1308, 0.4957], ["O", 0.57, 0.6556, 0.6792], ["O", 0.4798, 0.4434, 0.7622], ["Hf", 0.3709, 0.1047, 0.8388], ["Hf", 0.6246, 0.0927, 0.8039], ["O", 0.9839, 0.9375, 0.5185], ["Hf", 0.6283, 0.5214, 0.8862], ["O", 0.7916, 0.6408, 0.7305], ["Hf", 0.0099, 0.2826, 0.8229], ["Hf", 0.9781, 0.773, 0.5316], ["O", 0.2256, 0.5146, 0.8728], ["O", 0.7339, 0.4966, 0.9357]]}, "structure_after_r2scan": {"lattice_angstrom": [[12.272, 0.0, 0.0], [0.0, 12.272, 0.0], [0.0, 0.0, 32.382]], "sites_fractional": [["Ga", 0.0082, 0.0177, 0.4682], ["Ga", 0.2155, 0.2047, 0.4817], ["Ga", 0.0373, 0.5235, 0.4834], ["Ga", 0.2211, 0.7442, 0.4766], ["Ga", 0.5302, 0.0092, 0.4708], ["Ga", 0.7122, 0.2393, 0.4732], ["Ga", 0.4998, 0.5199, 0.4669], ["Ga", 0.7165, 0.6644, 0.4785], ["Sb", 0.1371, 0.3752, 0.4343], ["Sb", 0.3703, 0.1163, 0.4305], ["Sb", 0.1209, 0.8778, 0.4244], ["Sb", 0.3684, 0.6458, 0.4255], ["Sb", 0.6085, 0.3723, 0.4229], ["Sb", 0.8636, 0.1326, 0.4283], ["Sb", 0.6402, 0.857, 0.4316], ["Sb", 0.8794, 0.604, 0.4292], ["Ga", 0.0027, 0.2583, 0.3828], ["Ga", 0.2531, 0.0003, 0.3784], ["Ga", 0.9913, 0.7433, 0.3802], ["Ga", 0.2534, 0.5005, 0.3813], ["Ga", 0.4893, 0.2417, 0.3785], ["Ga", 0.749, 0.9944, 0.3807], ["Ga", 0.5042, 0.7605, 0.3792], ["Ga", 0.7467, 0.4918, 0.3789], ["Sb", 0.125, 0.125, 0.3316], ["Sb", 0.375, 0.375, 0.3316], ["Sb", 0.125, 0.625, 0.3316], ["Sb", 0.375, 0.875, 0.3316], ["Sb", 0.625, 0.125, 0.3316], ["Sb", 0.875, 0.375, 0.3316], ["Sb", 0.625, 0.625, 0.3316], ["Sb", 0.875, 0.875, 0.3316], ["Ga", 0.0, 0.0, 0.2842], ["Ga", 0.25, 0.25, 0.2842], ["Ga", 0.0, 0.5, 0.2842], ["Ga", 0.25, 0.75, 0.2842], ["Ga", 0.5, 0.0, 0.2842], ["Ga", 0.75, 0.25, 0.2842], ["Ga", 0.5, 0.5, 0.2842], ["Ga", 0.75, 0.75, 0.2842], ["Sb", 0.125, 0.375, 0.2369], ["Sb", 0.375, 0.125, 0.2369], ["Sb", 0.125, 0.875, 0.2369], ["Sb", 0.375, 0.625, 0.2369], ["Sb", 0.625, 0.375, 0.2369], ["Sb", 0.875, 0.125, 0.2369], ["Sb", 0.625, 0.875, 0.2369], ["Sb", 0.875, 0.625, 0.2369], ["Ga", 0.0, 0.25, 0.1895], ["Ga", 0.25, 0.0, 0.1895], ["Ga", 0.0, 0.75, 0.1895], ["Ga", 0.25, 0.5, 0.1895], ["Ga", 0.5, 0.25, 0.1895], ["Ga", 0.75, 0.0, 0.1895], ["Ga", 0.5, 0.75, 0.1895], ["Ga", 0.75, 0.5, 0.1895], ["Sb", 0.125, 0.125, 0.1421], ["Sb", 0.375, 0.375, 0.1421], ["Sb", 0.125, 0.625, 0.1421], ["Sb", 0.375, 0.875, 0.1421], ["Sb", 0.625, 0.125, 0.1421], ["Sb", 0.875, 0.375, 0.1421], ["Sb", 0.625, 0.625, 0.1421], ["Sb", 0.875, 0.875, 0.1421], ["Ga", 0.9995, 0.003, 0.0929], ["Ga", 0.2446, 0.257, 0.0949], ["Ga", 0.9961, 0.5037, 0.0924], ["Ga", 0.2523, 0.7496, 0.094], ["Ga", 0.5028, 0.9992, 0.0975], ["Ga", 0.755, 0.2466, 0.0922], ["Ga", 0.4985, 0.5033, 0.0905], ["Ga", 0.7526, 0.7425, 0.0954], ["Sb", 0.1285, 0.3855, 0.0456], ["Sb", 0.3791, 0.1298, 0.051], ["Sb", 0.119, 0.8673, 0.0451], ["Sb", 0.3806, 0.6427, 0.0408], ["Sb", 0.6272, 0.366, 0.0407], ["Sb", 0.8911, 0.1355, 0.0423], ["Sb", 0.6307, 0.8741, 0.0532], ["Sb", 0.8605, 0.618, 0.0412], ["Ga", 0.9948, 0.2901, 0.9923], ["Ga", 0.2835, 0.972, 0.0124], ["Ga", 0.007, 0.7243, 0.9961], ["Ga", 0.2236, 0.5394, 0.9997], ["Ga", 0.5448, 0.1916, 0.0028], ["Ga", 0.763, 0.9923, 0.0055], ["Ga", 0.4868, 0.8049, 0.9958], ["Ga", 0.7734, 0.4544, 0.9899], ["O", 0.115, 0.2842, 0.7782], ["O", 0.7084, 0.247, 0.912], ["O", 0.6975, 0.1318, 0.6536], ["Hf", 0.6907, 0.3164, 0.6455], ["O", 0.1267, 0.8729, 0.6532], ["Hf", 0.9335, 0.5805, 0.7268], ["Hf", 0.4963, 0.7523, 0.7255], ["Hf", 0.1187, 0.6074, 0.9171], ["O", 0.7086, 0.0883, 0.5729], ["O", 0.6052, 0.6078, 0.5841], ["Hf", 0.1646, 0.4571, 0.6179], ["O", 0.8061, 0.9282, 0.6797], ["O", 0.9333, 0.7113, 0.6813], ["Hf", 0.3568, 0.9365, 0.5556], ["O", 0.2905, 0.7916, 0.5303], ["Hf", 0.882, 0.0763, 0.7664], ["O", 0.153, 0.8169, 0.784], ["O", 0.9434, 0.1739, 0.5628], ["Hf", 0.3117, 0.446, 0.7193], ["Hf", 0.2848, 0.923, 0.9129], ["O", 0.0234, 0.3784, 0.6132], ["O", 0.2229, 0.0438, 0.6974], ["O", 0.0912, 0.2272, 0.955], ["N", 0.2615, 0.541, 0.9451], ["O", 0.0764, 0.9077, 0.8566], ["Hf", 0.2062, 0.6729, 0.5631], ["O", 0.0895, 0.6048, 0.9814], ["Hf", 0.7891, 0.8491, 0.8219], ["Hf", 0.1082, 0.1455, 0.9063], ["Hf", 0.361, 0.5028, 0.8997], ["O", 0.822, 0.6944, 0.8129], ["O", 0.4748, 0.943, 0.5166], ["Hf", 0.1754, 0.174, 0.7405], ["N", 0.0978, 0.6631, 0.5075], ["O", 0.4573, 0.9514, 0.8906], ["Hf", 0.1949, 0.7758, 0.8448], ["N", 0.4996, 0.1735, 0.8485], ["O", 0.856, 0.8752, 0.8773], ["Hf", 0.6171, 0.4412, 0.5496], ["O", 0.7425, 0.7301, 0.6298], ["O", 0.4801, 0.6079, 0.8918], ["O", 0.4902, 0.1689, 0.9472], ["Hf", 0.4373, 0.5879, 0.7966], ["O", 0.1414, 0.116, 0.6147], ["O", 0.6449, 0.9216, 0.8033], ["O", 0.8373, 0.282, 0.6166], ["O", 0.6189, 0.2964, 0.5922], ["Hf", 0.2027, 0.3911, 0.8243], ["Hf", 0.068, 0.0485, 0.6646], ["N", 0.9048, 0.9227, 0.7869], ["O", 0.0394, 0.6248, 0.7704], ["O", 0.0951, 0.1173, 0.4983], ["O", 0.2228, 0.4869, 0.7707], ["O", 0.872, 0.5065, 0.7784], ["Hf", 0.1965, 0.6619, 0.7609], ["Hf", 0.7194, 0.8649, 0.919], ["O", 0.6781, 0.0183, 0.908], ["O", 0.8024, 0.7194, 0.5242], ["O", 0.1187, 0.2588, 0.8612], ["Hf", 0.9876, 0.9082, 0.9146], ["Hf", 0.3555, 0.3923, 0.5426], ["O", 0.5121, 0.3205, 0.5272], ["O", 0.9522, 0.0781, 0.9051], ["Hf", 0.9614, 0.3075, 0.6669], ["O", 0.9792, 0.4347, 0.5238], ["N", 0.6251, 0.5529, 0.5006], ["O", 0.6318, 0.0695, 0.9902], ["O", 0.4338, 0.1045, 0.5701], ["O", 0.3557, 0.6764, 0.6142], ["Hf", 0.7636, 0.6431, 0.5788], ["Hf", 0.2924, 0.1752, 0.596], ["N", 0.5511, 0.223, 0.7662], ["Hf", 0.4724, 0.3176, 0.8101], ["O", 0.2911, 0.6659, 0.8162], ["O", 0.373, 0.4732, 0.4928], ["O", 0.5848, 0.3079, 0.6942], ["O", 0.5002, 0.0457, 0.7054], ["O", 0.234, 0.5122, 0.5617], ["O", 0.1876, 0.697, 0.7025], ["O", 0.5901, 0.5787, 0.8254], ["Hf", 0.9495, 0.5717, 0.8324], ["O", 0.0352, 0.4344, 0.8244], ["O", 0.4822, 0.3998, 0.9156], ["Hf", 0.5254, 0.9982, 0.9445], ["Hf", 0.5516, 0.2567, 0.8996], ["O", 0.8413, 0.9205, 0.9593], ["Hf", 0.771, 0.77, 0.6854], ["O", 0.007, 0.7606, 0.9395], ["Hf", 0.8363, 0.1066, 0.6097], ["O", 0.3636, 0.623, 0.7391], ["O", 0.6495, 0.4748, 0.6538], ["O", 0.3037, 0.9022, 0.8484], ["O", 0.9243, 0.6967, 0.585], ["Hf", 0.7217, 0.5726, 0.7864], ["O", 0.0332, 0.057, 0.7361], ["O", 0.0944, 0.2253, 0.6894], ["O", 0.7521, 0.1056, 0.8304], ["N", 0.141, 0.6426, 0.6218], ["O", 0.4301, 0.4697, 0.6752], ["O", 0.0671, 0.6732, 0.8562], ["N", 0.3814, 0.1569, 0.6509], ["O", 0.3451, 0.9121, 0.619], ["O", 0.9739, 0.5234, 0.8982], ["Hf", 0.4601, 0.2099, 0.7049], ["Hf", 0.5773, 0.1707, 0.5533], ["N", 0.593, 0.8442, 0.956], ["O", 0.3171, 0.2565, 0.8172], ["O", 0.9679, 0.4532, 0.6946], ["O", 0.7809, 0.4779, 0.5735], ["O", 0.5919, 0.3713, 0.8505], ["O", 0.38, 0.4567, 0.8335], ["N", 0.3764, 0.9225, 0.97], ["O", 0.2032, 0.4565, 0.6761], ["O", 0.2297, 0.0313, 0.5536], ["Hf", 0.4858, 0.5785, 0.6245], ["O", 0.8046, 0.3074, 0.694], ["Hf", 0.8543, 0.4147, 0.9065], ["O", 0.8874, 0.2788, 0.871], ["O", 0.5768, 0.6184, 0.7524], ["O", 0.9649, 0.9908, 0.6074], ["Hf", 0.5709, 0.494, 0.7088], ["O", 0.4583, 0.0008, 0.8039], ["O", 0.2236, 0.7651, 0.9068], ["O", 0.4721, 0.7627, 0.791], ["O", 0.6259, 0.8449, 0.7095], ["O", 0.6788, 0.4327, 0.7541], ["O", 0.4649, 0.4614, 0.5819], ["N", 0.8872, 0.3729, 0.9662], ["O", 0.275, 0.2489, 0.5317], ["O", 0.1336, 0.9786, 0.9335], ["Hf", 0.8011, 0.1337, 0.8866], ["Hf", 0.06, 0.0522, 0.5593], ["Hf", 0.6733, 0.0142, 0.6954], ["O", 0.6487, 0.8043, 0.866], ["Hf", 0.072, 0.9598, 0.7972], ["O", 0.3749, 0.8344, 0.6957], ["O", 0.3171, 0.2735, 0.7271], ["O", 0.7504, 0.3099, 0.5233], ["Hf", 0.363, 0.0019, 0.6712], ["Hf", 0.5113, 0.8657, 0.8362], ["O", 0.8603, 0.2518, 0.7759], ["O", 0.785, 0.5101, 0.8545], ["Hf", 0.718, 0.2744, 0.7444], ["Hf", 0.8873, 0.3452, 0.5579], ["O", 0.2674, 0.0883, 0.8903], ["O", 0.2722, 0.3355, 0.6031], ["Hf", 0.2616, 0.7653, 0.6564], ["O", 0.092, 0.8074, 0.5715], ["O", 0.9279, 0.1349, 0.6636], ["O", 0.9912, 0.1094, 0.8148], ["O", 0.2136, 0.066, 0.7905], ["Hf", 0.0246, 0.7532, 0.6302], ["N", 0.7213, 0.0943, 0.7453], ["O", 0.612, 0.1309, 0.493], ["O", 0.5368, 0.6523, 0.678], ["O", 0.4573, 0.4386, 0.7591], ["Hf", 0.3394, 0.089, 0.8342], ["Hf", 0.602, 0.0901, 0.8014], ["O", 0.9819, 0.9353, 0.5187], ["Hf", 0.6126, 0.5121, 0.8822], ["O", 0.7758, 0.6448, 0.729], ["Hf", 0.9837, 0.2748, 0.8185], ["Hf", 0.9748, 0.7702, 0.5312], ["O", 0.203, 0.4968, 0.8724], ["O", 0.7168, 0.4897, 0.9331]]}, "definitions": "The barrier for holes is the channel's valence edge less the insulator's, and that for electrons is the insulator's conduction edge less the channel's. By our own rule, the glass's valence edge passes over one filled level for every 20 anions, which in oxides usually puts it 0.2 to 0.7 eV under the highest, and with nitrogen can put it further. Its conduction edge passes over up to as many empty levels that are spread over fewer than ten atoms.", "run_times": ["r²SCAN and HSE06 on the channel's crystal in our DFT code (8 atoms): 64 s on 16 vCPUs (AMD EPYC).", "melt, quench and vibrations of the glass with PET-MAD, 6 runs (99 atoms): 1,754 to 2,446 s each on 4 vCPUs (AMD EPYC).", "r²SCAN relaxation of the glass in our DFT code, 6 runs (99 atoms): 129 to 827 s each on 16 vCPUs (AMD EPYC, Intel Xeon).", "levels of the glass in our DFT code, once with HSE06 and twice with dielectric-dependent PBE0, 6 runs (99 atoms): 423 to 873 s each on 16 vCPUs (AMD EPYC, Intel Xeon).", "melt and quench of the insulator on the channel with PET-MAD, 10 runs (253 atoms): 480 to 1,538 s each on 16 vCPUs (AMD EPYC, Intel Xeon).", "r²SCAN relaxation of the stack in our DFT code, 10 runs (253 atoms): 360 to 1,052 s each on 16 vCPUs (AMD EPYC, Intel Xeon)."]}